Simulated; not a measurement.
{"formula": "CsPr(CO3)2", "space_group": "P-1", "property": "band gap", "method": {"name": "HSE06, without phonons or spin–orbit coupling", "program": "our DFT code"}, "notes": ["Real 4f levels can lie within the gap, and absorb light below it.", "Coordinates of k are in the reciprocal axes of the conventional cell.", "The remaining notes are on the crystal's structure and ground state.", "Pr is calculated as trivalent, with its 4f electrons held in the core, so their moment and levels are left out. Its PAW file is pslibrary's, regenerated with an added f projector that was set by agreement with VASP.", "Pr's filled 4f level can really lie above the anions' bands, and narrow the gap greatly. Pr₂O₃'s measured optical gap is 3.9 eV (quoted by Boust et al., arXiv:2110.00400), while in our test HSE06 gave 5.3 with Pr's 4f shell frozen."], "structure": {"cell": {"a": 8.602, "b": 8.902, "c": 8.972, "alpha": 98.48, "beta": 96.2, "gamma": 115.22}, "sites": [["Cs", "2i", 0.2393, 0.1888, 0.0296], ["Cs", "2i", 0.2416, 0.029, 0.5356], ["Pr", "2i", 0.2443, 0.7146, 0.039], ["Pr", "2i", 0.2609, 0.5209, 0.548], ["C", "2i", 0.004, 0.7279, 0.7115], ["C", "2i", 0.0247, 0.2887, 0.7897], ["C", "2i", 0.4178, 0.6011, 0.2663], ["C", "2i", 0.4555, 0.8591, 0.7557], ["O", "2i", 0.0457, 0.6307, 0.6181], ["O", "2i", 0.0631, 0.421, 0.898], ["O", "2i", 0.0946, 0.8037, 0.8465], ["O", "2i", 0.105, 0.8505, 0.2025], ["O", "2i", 0.1132, 0.2968, 0.6843], ["O", "2i", 0.1321, 0.2553, 0.3379], ["O", "2i", 0.2775, 0.6153, 0.2892], ["O", "2i", 0.3965, 0.7258, 0.8174], ["O", "2i", 0.4438, 0.8313, 0.6098], ["O", "2i", 0.4702, 0.626, 0.1406], ["O", "2i", 0.4783, 0.9917, 0.1617], ["O", "2i", 0.4968, 0.5624, 0.3736]], "relaxed_in": "r²SCAN", "starting_structure": "a measured one from the Crystallography Open Database"}, "values": {"band_gap_eV": 6.46, "gap_type": "indirect", "valence_top_at": "zone-boundary point k = (0, 0, 0.5)", "conduction_bottom_at": "Γ", "least_direct_gap_eV": 6.52, "least_direct_gap_at": "Γ"}, "ground_state": {"method": "r²SCAN", "program": "our DFT code", "energy_above_hull_meV_per_atom": 0, "band_gap_eV": 5.22, "magnetic_order_without_4f_moments": "none"}, "notes_on_the_results": {"on_the_method": {"known_error": "In our tests on 19 crystals other than halides to which it gave over 6 eV, HSE06 missed the measured gap, mostly an edge of absorption, by 0.65 eV on average, and was usually too narrow."}}, "run_times": {"this_property": ["Our DFT code, HSE06 single point with band energies (40 atoms, 12 k-points, bands at 7 k-points): 5.2 min on 32 vCPUs (AMD EPYC)."]}}